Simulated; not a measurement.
{"formula": "CaB2C2", "space_group": "I4/mcm", "property": "point defect", "of": {"defect": "interstitial C"}, "method": {"name": "HSE06 supercell at one k-point, with the atoms held where r²SCAN left them after a search in PBEsol, and corrected for its size", "program": "VASP 6.6.1, with our DFT code for the band gap and the permittivities, and pydefect 0.10.1 for the correction", "known_error": "This sort of defect wasn't checked systematically, but donors' levels deeper than 0.1 eV were 0.3 eV from measured ones on average, and anion vacancies' 0.5 eV."}, "notes": ["Charges from +4 to −2 were calculated, in a supercell of 80 atoms whose images lie 10.6 Å apart. There, at one mean-value k-point, away from Γ, VASP relaxed 27 defect structures with PBEsol, and then, with r²SCAN, the best at each charge that the defect held. A relaxation stops, often at its first step in the second functional, once it is predicted to gain under 4 meV more in the first or 8 meV in the second, and that gain is counted. One that runs out of steps may have up to 50 meV left. The size correction (after Kumagai and Oba) uses a static permittivity of 16 to 20 by axis.", "VASP then ran HSE06 on six of the defect's structures and on the perfect cell, with the atoms held. Those are the states that were stable in r²SCAN or might become so, and the hybrid hasn't tested any other charge. The valence-band top is the perfect cell's highest level, moved by r²SCAN's step from its k-point to the true top, and the gap of 1.0 eV is HSE06's by our DFT code.", "Each charge's spin was chosen in PBEsol, at a k-point that splits degenerate levels, so a higher one may be the true one. Only its likeliest places were calculated, so a lower one may have been missed. Only the nearest neighbours are listed, so longer bonds may be left out."], "caution": "Some of these results are doubtful; see the notes after them.", "values": {"host_band_gap_eV": 1.0}, "structure": {"cell": {"a": 5.346, "c": 7.391}, "sites": [["Ca", "4a", 0, 0, 0.25], ["B", "8h", 0.1385, 0.6385, 0], ["C", "8h", 0.3404, 0.8404, 0]], "relaxed_in": "r²SCAN", "starting_structure": "a calculated one from the Materials Project"}, "ground_state": {"method": "r²SCAN", "program": "our DFT code", "energy_above_hull_meV_per_atom": 0, "magnetic_order": "none"}, "notes_on_the_results": {"notes": ["The study in r²SCAN has these doubts. A separate search, for the crystal's doping limits, found this defect lower, with a formation energy at the valence-band top of 3.46 eV at a charge of +1. So which charges are stable isn't settled, nor is any level or energy that this undercuts. The hybrid ran only on its structures, so a level beside a charge of +2, +1 and 0 isn't settled here either.", "As the Fermi level rises through the gap, the defect's charge seems to go from +2 to +1, then 0, then −1. (+2/+1) isn't settled, and came out 0.09 eV above the valence-band top and 0.91 eV below the conduction-band bottom. (+1/0) isn't settled, and came out 0.30 eV above the valence-band top and 0.70 eV below the conduction-band bottom. (0/−1) isn't settled, and came out 0.77 eV above the valence-band top and 0.23 eV below the conduction-band bottom.", "Counting from the valence-band top, the study from r²SCAN's energies, in the same gap, has (+2/0) at 0.13 eV; (0/−1) at 0.80 eV. Not all of that study's levels are settled.", "At a charge of +2, it has 2 C at 1.37 Å and 1 B at 1.48 Å. At a charge of +1, with one unpaired electron and 46% of the atoms' spin on three C and one B, it has 1 C at 1.40 Å, and one C atom has moved 0.7 Å away from it. At a charge of 0, it has 1 C at 1.43 Å and 3 B at 1.68 to 1.74 Å, and one C atom has moved 0.7 Å away from it. At a charge of −1, with one unpaired electron and 50% of the atoms' spin on four C, it has 1 C at 1.48 Å and 3 B at 1.69 Å, and one C atom has moved 0.8 Å away from it.", "That near the valence-band top, and at so high a charge, (+2/+1) may not lie in the gap at all, given the error of the correction for the cell's size.", "The remaining notes are on the crystal's structure and ground state.", "At its size, the gap in r²SCAN is typically 20 to 40% too narrow, by our tests, and can be under half the real one."]}, "run_times": {"this_property": ["Our DFT code, r²SCAN single point (10 atoms, 5×5×5 k-mesh): 6 s on 4 vCPUs (AMD EPYC).", "Our DFT code, HSE06 single point with band energies (10 atoms, 5×5×5 k-mesh, bands at 6 k-points): 40 s on 16 vCPUs (AMD EPYC).", "Our DFT code, r²SCAN single point with band energies (10 atoms, 6×6×6 k-mesh, bands at 4 k-points): 8 s on 4 vCPUs (AMD EPYC).", "Our DFT code, r²SCAN DFPT Γ-point phonons, permittivity and Born charges with their ground state (10 atoms, 192 k-points, 9×9×9 k-mesh for the density and further k-points of its own for the field's response): 22 s on 16 vCPUs (AMD EPYC).", "pydefect, finite-size charge corrections, 32 runs: 2 to 3 s each on 4 vCPUs, summing to 74 s.", "Its runs, timed or not, include those on the perfect crystal, and the semilocal search for the defect's structures."]}}